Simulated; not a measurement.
{"formula": "FrCuCl4", "space_group": "C2/c", "property": "refractive index and optical absorption", "method": {"name": "r²SCAN+rVV10 by independent particles, moved to HSE06's gap, without excitons, local fields, phonons or spin–orbit coupling", "program": "dft"}, "notes": ["Coordinates of k are in the reciprocal axes of the conventional cell.", "The remaining notes are on the crystal's structure and ground state.", "Nearly all the compounds of Fr from which the hull is built are copies of like elements' compounds, so a missing competing phase is likelier than usual.", "r²SCAN binds monovalent Cu in halides too weakly against divalent Cu and the metal, by 0.3 to 0.5 eV for each Cu atom in our tests against measurement. So it makes the real CuCl, CuBr and CuI unstable, and halides with less Cu too stable."], "caution": "Some of these results are doubtful; see the notes after them.", "values": {"refractive_index_at_long_wavelengths": 2.12, "electronic_permittivity": 4.51, "refractive_index_at_589_nm": 3.04, "refractive_index_at_589_nm_by_polarisation": {"at 12° from c": 2.22, "along b": 2.55, "at 28° from a": 4.34}, "birefringence_at_long_wavelengths": 0.453, "birefringence_at_589_nm": 2.12, "abbe_number": null, "onset_of_direct_absorption_at_1_per_μm_eV": 1.85, "onset_above_band_gap_eV": 0.09, "onset_of_direct_absorption_at_10_per_μm_eV": 2.13, "direct_absorption_at_589_nm_per_μm": 5.6, "efficiency_of_an_ideal_solar_cell_0.5_μm_thick_by_direct_absorption_percent": 24.6}, "structure": {"cell": {"a": 14.348, "b": 6.489, "c": 7.779, "beta": 106.31}, "sites": [["Fr", "4e", 0, 0.1793, 0.25], ["Cu", "4c", 0.25, 0.25, 0], ["Cl", "8f", 0.0978, 0.3265, 0.8965], ["Cl", "8f", 0.2124, 0.0238, 0.6285]], "relaxed_in": "r²SCAN+rVV10", "starting_structure": "a guess, made by putting other elements into another crystal's structure, with its cell estimated from like compounds, by learned potentials and a fit to DFT's volumes"}, "ground_state": {"method": "r²SCAN+rVV10", "program": "dft", "energy_above_hull_meV_per_atom": 34, "magnetic_order": "none"}, "notes_on_the_results": {"notes": ["The shift to HSE06's gap, of 0.94 eV, is probably set by d or f levels. It would then be false for the other transitions, and this spectrum far from the real one.", "Every transition is moved up by 0.94 eV, which makes the least direct gap 1.77 eV, as in HSE06. The band gap in HSE06 is 1.75 eV, and without phonons nothing is absorbed between the two.", "The transition across r²SCAN+rVV10's least direct gap, at a point near k = (1, 0.33, 0), is forbidden or nearly so: its Kane energy 2|p|²/m is under 0.01 eV. The first transition at that point whose mean Kane energy is 1 eV or more lies 2.34 eV higher.", "The polarisations' onsets lie close together: their spread, from where one reaches 1 per μm to where all do, is 0.06 eV.", "Up to 9 eV, the mean ε₂, smoothed by 0.1 eV, has peaks of 5.2 at 2.6 eV, 3.7 at 4.2 eV and 2.7 at 4.8 eV.", "Light of 589 nm lies above the direct gap, so the index there is the real part of a complex one, which we haven't tested and which can change fast with the wavelength. The mean index doesn't rise from 656 nm to 486, where it is 2.62 and 2.40, so it has no Abbe number.", "The mean indices, the absorption, its onsets and the efficiency are from n and k averaged over the three principal polarisations, whose permittivities are the eigenvalues of the complex tensor. The electronic permittivity is the mean of those eigenvalues in the static limit, and so needn't be the mean index squared. At 589 nm the three polarisations have indices of 2.22, 2.55 and 4.34, and coefficients 4πk/λ of 0.72, 0.87 and 15 per μm. Where the polarisations differ much, a real film or powder can be far from their mean, depending on its grains' size and orientation.", "Sunlight (AM1.5G) offers 21.0 mA/cm² above the band gap of 1.75 eV, of which a film 500 nm thick on a mirror, with no reflection at its front, absorbs 18.4. With only the radiative loss of a perfect absorber with that gap, a film's efficiency would be 24.6%. That is as uncertain as the absorption near the edge.", "The shift exceeds the gap that it corrects, so the strength of the absorption near the edge is uncertain.", "If this gap lies between the filled and the empty d levels of Cu, HSE06 may overstate it, since in pyrite it sets such levels over 1 eV farther apart than GW does (Zhang and Jiang, 2021, Front. Chem. 9, 747972). The onsets would then be too high, and the index too low.", "The onsets share the error of HSE06's gap. In our one test on a compound with trivalent Cu, Ag or Au, the mixed-valent AgO, HSE06's gap was a few tenths of an eV narrower than the measured one. But that measurement is probably of its wider, direct gap, so the test may show no error. HSE06 often overstates other metals' gaps between d levels.", "The remaining notes are on the crystal's structure and ground state.", "The crystal's relaxation moved far from the starting structure.", "At its size, the gap in r²SCAN+rVV10 is typically 20 to 40% too narrow, by our tests, and can be under half the real one."], "on_the_method": {"known_error": "In our test on pyrite, in which so large a shift was set by d levels, this method put the edge of absorption over 1 eV too high."}}, "run_times": {"this_property": ["HSE06 single point with band energies (12 atoms, 48 k-points, bands at 8 k-points): 30 s on 32 vCPUs (Intel Xeon).", "r²SCAN+rVV10 single point with independent-particle optics, 2 runs (12 atoms, 96 k-points): 12 s (1 k-point for the optics, 20 empty bands) and 2.1 min (62 empty bands, k·p interpolation between the k-points) on 16 vCPUs (AMD EPYC).", "Together these used 54 vCPU-minutes."]}}